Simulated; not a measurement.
{"formula": "Rb2PtNpO6", "space_group": "I4/mmm", "property": "plasma frequency and Fermi velocity", "method": {"name": "r²SCAN", "program": "The DFT code and BoltzTraP2 26.3.1", "known_error": "In our tests on 28 metals, its plasma frequencies missed the measured ones by 13% in the median and were mostly too high, most of all in the magnets Fe and FeSn, at 1.7 and 2.6 times the measured."}, "notes": ["BoltzTraP2 interpolated the bands from 4291 irreducible k-points. The sums over the Fermi surface are at 300 K, without spin–orbit coupling, averaged over magnetic domains. The plasma frequency is Drude's, unscreened. All electrons are taken to have one mean free path λ, which isn't calculated. Correlations that make electrons heavier are left out.", "In reality an actinide's 5f bands are much changed by spin–orbit coupling and by correlation, which are left out, so these figures are only a rough guide wherever those bands reach the Fermi level.", "These are the figures of the magnetic order that is given, and can change much with that order.", "The remaining notes are on the crystal's structure and ground state.", "A partly filled 5f shell has several states in r²SCAN, and a calculation can end in one that is up to 0.1 eV per atom above the lowest, with another gap and another ranking of the magnetic orders.", "The ground state's moments on neptunium are the spins alone, without the orbital moments that spin–orbit coupling brings. The real moments on neptunium, and their order, may be quite different, or they may vanish.", "r²SCAN puts the filled 5f levels of neptunium too high and the empty ones too low, which can close a gap, and then makes its magnetic order unreliable.", "Without a U, r²SCAN can turn an insulating oxide or halide with moments into a metal.", "The magnetic orders were compared without spin–orbit coupling, which is strong on Pt, and can change which is lowest.", "r²SCAN can give a metal moments that are too large, or that the real one lacks, and can choose the wrong order."], "caution": "Some of these results are doubtful; see the notes after them.", "values": {"plasma_frequency_eV": 1.64, "rms_fermi_velocity_1e5_m_per_s": 2.87, "resistivity_times_mean_free_path_1e-16_ohm_m2": 55.4, "lowest_plasma_frequency_eV": 0.1, "highest_plasma_frequency_eV": 2.0, "resistivity_times_mean_free_path_along_best_axis_1e-16_ohm_m2": 37.0, "resistivity_times_mean_free_path_along_worst_axis_1e-16_ohm_m2": null, "spin_polarisation_of_current_percent": -98}, "structure": {"cell": {"a": 5.739, "c": 10.24}, "sites": [["Rb", "4d", 0, 0.5, 0.25], ["Pt", "2a", 0, 0, 0], ["Np", "2b", 0, 0, 0.5], ["O", "4e", 0, 0, 0.3199], ["O", "8h", 0.2372, 0.2372, 0]], "relaxed_in": "r²SCAN", "starting_structure": "a calculated one from the Alexandria database"}, "ground_state": {"method": "r²SCAN", "program": "dft", "energy_above_hull_meV_per_atom": 91, "magnetic_order": "ferrimagnetic"}, "notes_on_the_results": {"notes": ["The plasma frequency is 2.00 eV in the ab plane and 0.10 along c, with a root mean square of 1.64.", "The resistivity times λ is 37.0 × 10⁻¹⁶ Ω m² in the ab plane and 10000 along c, with a harmonic mean of 55.4. A product of over 999 isn't given as a value, since it is only rough, and the k-mesh's noise can make it far too low.", "The mean plasma frequency is 0.16 eV for the majority spin and 1.63 eV for the minority spin, which add in squares. In these sums the two spins have 0.01 and 0.20 states per eV and atom, with root-mean-square velocities of 1.21 and 2.94 × 10⁵ m/s. With one relaxation time, the current's spin polarisation is 98%, in favour of the minority spin.", "A plasma frequency under 0.2 eV may be mostly the k-mesh's noise.", "The remaining notes are on the crystal's structure and ground state.", "A distortion to a lower symmetry strains the crystal by up to 0.3% and shifts atoms by up to 0.03 Å, which is averaged out in the structure that is given.", "Spin–orbit coupling takes the ground state's density of states at the Fermi level from 0.23 to 0.29 per eV per atom."]}, "run_times": {"this_property": ["r²SCAN single point with band energies, 14 runs (10 atoms, 600 k-points, spin-polarised): from 32 s to 1.9 min (both of those: bands at 858 k-points) on 16 vCPUs, summing to 16 min.", "BoltzTraP2, band interpolation and Boltzmann transport, 4 runs (10 atoms, 7 bands): from 3 s (86 irreducible k-points) to 14 s (1,586 irreducible k-points) on 4 vCPUs (AMD EPYC), summing to 27 s.", "BoltzTraP2, band interpolation and Boltzmann transport (10 atoms, 7 bands, 4,291 irreducible k-points): 54 s on 32 vCPUs (AMD EPYC).", "Together these used 4.7 vCPU-hours."]}}